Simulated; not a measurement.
{"formula": "CoF2", "space_group": "P4_2/mnm", "property": "relaxed structure and ground state", "method": {"name": "RPBE", "program": "dft", "in_general": "The crystal is relaxed with density functional theory in a plane-wave PAW code, using RPBE, a GGA functional, with spin. DFT starts from a learned potential's guess (PET-MAD or PET-OMat) where that lies near the starting structure, and from the starting structure too where the guess goes far. A few collinear magnetic orders are tried wherever a moment survives, and the relaxation keeps the starting symmetry unless such an order lowers it. All this is at 0 K, for perfectly ordered crystals, without zero-point energy, spin–orbit coupling, a Hubbard U or long-range dispersion forces."}, "values": {"volume_Å3_per_atom": 12.65, "density_g_per_cm3": 4.24, "formation_energy_eV_per_atom": -1.685, "band_gap_eV": 0.8, "least_direct_gap_eV": 0.84, "magnetic_order": "antiferromagnetic", "net_spin_moment_μB_per_formula_unit": 0.0, "largest_atomic_spin_moment_μB": 2.56}, "structure": {"cell": {"a": 4.832, "c": 3.251}, "sites": [["Co", "2a", 0, 0, 0], ["F", "4f", 0.304, 0.304, 0]], "relaxed_in": "RPBE", "starting_structure": "a measured one from the Crystallography Open Database", "before_relaxation": {"space_group": "P4_2/mnm", "cell": {"a": 4.696, "c": 3.179}, "sites": [["Co", "2a", 0, 0, 0], ["F", "4f", 0.3034, 0.3034, 0]]}}, "measured": ["Measured at 293 K: a = 4.696 Å and c = 3.179 Å (O'Toole and Streltsov, Acta Crystallographica B, 2001; COD 2103614). The relaxed volume is 8.3% larger. In the measured cell, the relaxed fractional coordinates put every atom within 0.01 Å of its measured place."], "notes_on_the_results": {"notes": ["Relaxed CoF₂: space group P4_2/mnm, 6 atoms in the primitive cell, 12.65 Å³ per atom, 4.24 g/cm³", "Neighbours: Co has 6 F (2 at 2.08 and 4 at 2.11 Å) [CoF₆ octahedron, angles 79 to 101°]. F has 3 Co (1 at 2.08 and 2 at 2.11 Å). The shortest Co–Co distance is 3.25 Å.", "Formation energy: −1.685 eV per atom, from ferromagnetic hcp Co (space group P6_3/mmc) and F₂ molecules.", "Magnetism: antiferromagnetic, with no net moment. Spins are parallel out to 3.25 Å, and opposed in all of the Co–Co pairs at 3.78 Å and in none at 4.83 Å. The spins form alternating (100) layers, 2.4 Å apart. The moments within atomic spheres, whose radii are about 0.4 of each atom's shortest bond and so grow with it, are Co ±2.56 μB.", "This is the lowest state found from ten collinear starts. On the structure relaxed from parallel spins, rougher runs with fewer k-points give the states these energies in meV per Co, by the share of Co–Co pairs that are opposed: this order (none at 3.27 Å, all at 3.78 Å and none at 4.82 Å), −21; half at 3.27 Å, 3/4 at 3.78 Å and none at 4.82 Å, −18.5; all at 3.27 Å, half at 3.78 Å and half at 4.82 Å, −16.2; all at 3.27 Å, half at 3.78 Å and none at 4.82 Å, −15.3; parallel, 0. With each relaxed and with the full k-points, this state lies 22 meV per Co below parallel spins. The list leaves out further states, from −15.0 up.", "Band gap (RPBE): 0.80 eV, indirect, from M to A. The least direct gap is 0.84 eV, at a point near k = (0.4, 0.31, 0.5). Here k is in the reciprocal axes of the conventional cell."]}, "run_times": {"this_calculation": ["RPBE single point, 16 runs: from 1 s (6 atoms, 144 k-points, light settings) to 34 s (24 atoms, 36 k-points, spin-polarised, light settings) on 4 vCPUs (AMD EPYC), summing to 2.7 min.", "RPBE relaxation, 2 runs (6 atoms, spin-polarised): 20 s (250 k-points, 7 steps) and 31 s (504 k-points, 5 steps) on 4 vCPUs (AMD EPYC).", "RPBE single point with band energies, 2 runs (6 atoms, 504 k-points, spin-polarised): 12 s (bands at 54 k-points) and 18 s (bands at 264 k-points) on 4 vCPUs (AMD EPYC).", "Together these used 16 vCPU-minutes."]}}